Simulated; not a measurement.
{"formula": "Ba3CrHf2O9", "space_group": "C2/m", "property": "effective masses", "method": {"name": "r²SCAN+U without spin–orbit coupling or phonons, as the bare bands' conductivity masses, averaged over each edge's carriers at 300 K", "program": "The DFT code and BoltzTraP2 26.3.1"}, "notes": ["A carrier's mass is the harmonic mean over directions.", "The distance to the next band is the least at one k-point, among the states within 0.1 eV of the edge.", "The moments are held in their order, which a real crystal may have lost at 300 K. Another order, even of nearly the same energy, can halve or double a heavy mass.", "Values are capped at 50 mₑ. A heavier mass is only rough, and the interpolation's noise can make it far too light.", "These masses can depend strongly on the U, and with the same U two codes differed by a quarter in one of our tests. Real carriers in such a crystal may hop as small polarons, which are left out.", "The remaining notes are on the crystal's structure and ground state.", "r²SCAN+U can choose the wrong magnetic order, or give one to a crystal that really has none.", "With a U, an order of the d orbitals can distort a crystal far more than it really does."], "caution": "Some of these results are doubtful; see the notes after them.", "structure": {"cell": {"a": 10.05, "b": 5.754, "c": 7.084, "beta": 90.65}, "sites": [["Ba", "2a", 0, 0, 0], ["Ba", "4i", 0.3328, 0, 0.6629], ["Cr", "2c", 0, 0, 0.5], ["Hf", "4i", 0.3329, 0, 0.1738], ["O", "2b", 0, 0.5, 0], ["O", "4e", 0.25, 0.25, 0], ["O", "4i", 0.1649, 0, 0.3397], ["O", "8j", 0.0779, 0.2379, 0.6578]], "relaxed_in": "r²SCAN+U (U = 1 eV on Cr)", "starting_structure": "a calculated one from the Alexandria database"}, "values": {"electron_mass_mₑ": 1.3, "electron_masses_by_direction_mₑ": {"along b": 0.74, "at 20° from [101]": 1.1, "along [10−1]": "over 50"}, "electron_density_of_states_mass_mₑ": 2.6, "effective_density_of_conduction_states_at_300_K_per_cm3": 1.1e+20, "distance_to_the_next_conduction_band_of_its_spin_eV": 1.49, "hole_mass_mₑ": 4.9, "hole_masses_by_direction_mₑ": {"at 3° from [10−1]": 3.6, "along b": 4.2, "at 22° from [101]": 11}, "hole_density_of_states_mass_mₑ": 4.5, "effective_density_of_valence_states_at_300_K_per_cm3": 2.4e+20, "distance_to_the_next_valence_band_of_its_spin_eV": 0.01}, "ground_state": {"method": "r²SCAN+U", "program": "dft", "energy_above_hull_meV_per_atom": 40, "magnetic_order": "antiferromagnetic"}, "notes_on_the_results": {"notes": ["Electrons: 0.74 mₑ along b, 1.14 at 20° from [101] and 1300 along [10−1], with a harmonic mean of 1.34. Their density-of-states mass, with all bands and valleys, is 2.61 mₑ. At the edge's own wavevector, the next band of its spin lies 1.50 eV higher. Among the states within 0.1 eV of the edge, that vertical distance falls to about 1.49 eV.", "HSE06 puts a band edge in another valley, so the masses may differ from these.", "The gap of these bands, 0.63 eV, is well under HSE06's, 2.12, but HSE06 can overstate the gaps of such compounds, so either may be the nearer.", "The magnetic cell is twice as large as the crystal's primitive cell. That folds the bands, so the next band can be the same one, brought from another wavevector.", "The remaining notes are on the crystal's structure and ground state.", "The crystal's relaxation began in space group P-3m1 with 15 atoms in the primitive cell, and didn't keep that symmetry.", "In our tests on oxides of tetravalent or pentavalent Cr, so narrow a gap in r²SCAN with a U was typically a quarter of HSE06's. So it may be several times too narrow, though the only one that we could set against measurement was too wide."], "on_the_method": {"known_error": "We have no test on magnets or on bands as narrow as its holes', whose masses depend strongly on the functional and the U, and whose real carriers often hop as small polarons."}}, "run_times": {"this_property": ["r²SCAN+U single point with band energies, 5 runs (30 atoms, 120 k-points, spin-polarised): from 60 s (bands at 40 k-points) to 2.5 min (bands at 257 k-points) on 16 vCPUs (AMD EPYC), summing to 10 min.", "BoltzTraP2, band interpolation and Boltzmann transport (30 atoms, 14 bands, 545 irreducible k-points): 8 s on 4 vCPUs (AMD EPYC).", "Together these used 2.7 vCPU-hours."]}}